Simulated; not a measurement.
{"formula": "Ti4O5", "space_group": "I4/m", "property": "a calculation that gave no result", "of": {"calculation": "a swap", "settings": {"elements": "electronegative"}}, "method": {"name": "a swap, for the crystal as relaxed in r²SCAN+U (U = 1.4 eV on Ti)", "program": "dft"}, "notes": ["Those differ slightly, which adds to the error of any difference between the runs, and can by itself fail a check.", "The remaining notes are on the crystal's structure and ground state.", "r²SCAN+U can choose the wrong magnetic order, or give one to a crystal that really has none.", "A U can give moments to a compound with one d electron that really has none, as it does the metal SrVO₃, and VO₂, whose ions really pair."], "caution": "The crystal's structure or ground state is in some doubt; see the notes after the results.", "structure": {"cell": {"a": 6.704, "c": 4.228}, "sites": [["Ti", "8h", 0.1054, 0.2852, 0], ["O", "2a", 0, 0, 0], ["O", "8h", 0.187, 0.59, 0]], "relaxed_in": "r²SCAN+U (U = 1.4 eV on Ti)", "starting_structure": "a calculated one from the Materials Project"}, "ground_state": {"method": "r²SCAN+U", "program": "dft", "energy_above_hull_meV_per_atom": 10, "magnetic_order": "antiferromagnetic"}, "notes_on_the_results": {"notes": ["The calculation didn't finish.", "The remaining notes are on the crystal's structure and ground state.", "The lowest calculated mixture of competing phases rests on the fitted energy of Ti, with which that metal's compounds are usually off by 0.1 eV for each of its atoms, and seldom by over 0.3. Alloys and other metal-rich compounds of Ti are left out in r²SCAN+U, and one of them might lower the mixture.", "In its magnetic order, a distortion strains the crystal by up to 1.7% and shifts atoms by up to 0.03 Å, which is averaged out in the structure that is given."]}, "run_times": {"this_calculation": ["The learned potential PET-OMat, relaxations of a supercell with an antisite pair (90 atoms, 9 defect positions): 77 s on 16 vCPUs (AMD EPYC).", "r²SCAN+U relaxation in a fixed cell, 2 runs (90 atoms, 12 k-points, spin-polarised): 23 min (42 steps) and 32 min (32 steps) on 16 vCPUs (AMD EPYC).", "r²SCAN+U single point, 2 runs (spin-polarised): 30 s (9 atoms, 480 k-points) and 4.9 min (90 atoms, 12 k-points) on 16 vCPUs (AMD EPYC).", "r²SCAN+U single point (90 atoms, 12 k-points, spin-polarised): 3.0 min on 32 vCPUs (Intel Xeon).", "r²SCAN+U single point (9 atoms, 120 k-points, spin-polarised): 20 s on 4 vCPUs (AMD EPYC).", "r²SCAN+U relaxation in a fixed cell, with its SCF unconverged, 7 runs (90 atoms, 12 k-points, spin-polarised): from 22 min to 2.3 h (16 steps) on 16 vCPUs (AMD EPYC), summing to 7.2 h.", "r²SCAN+U relaxation in a fixed cell, unfinished, 6 runs (90 atoms, 12 k-points, spin-polarised): 5.0 h each on 32 vCPUs (AMD EPYC), summing to 30 h.", "r²SCAN+U relaxation in a fixed cell (90 atoms, 12 k-points, spin-polarised, 21 steps): 4.9 h on 32 vCPUs (AMD EPYC).", "r²SCAN+U single point (90 atoms, 12 k-points, spin-polarised): 5.0 min on 16 vCPUs (AMD EPYC).", "Together these used 1251 vCPU-hours."]}}